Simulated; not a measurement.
{"formula": "TlFeTc2O8", "space_group": "P-1", "property": "relaxed structure and formation energy", "method": {"name": "r²SCAN+U (U = 2.5 eV on Fe)", "program": "our DFT code", "known_error": "On oxides and halides with a U in our tests, it missed measured formation enthalpies by 0.03 eV per atom and volumes by 1% on average. Its competing phases and elements may have used any of our builds. Put on one zero, their energies agreed within 0.13 meV per atom in nine of ten, but about one magnetic run in fifty ended in another state."}, "notes": ["A learned potential took the relaxation's first steps, and DFT finished it. No distortion of lower symmetry was looked for, except any that an order of spins or orbitals brings, so the crystal may be unstable against one.", "The values with spin–orbit coupling rest on a further run, with no atom moved and the spins started along c. All the others leave it out. In our tests on six compounds, our DFT code and VASP differed by 0.01 eV per atom on average in the coupling's effect on the formation energy.", "The hull is built from a list of measured and predicted phases of these elements, in the same method. Most of those were relaxed by a learned potential and then loosely by DFT, which in a few left the potential's cell as it was.", "The energies of the metals with a U, and of O₂, F₂ and Cl₂, each have a shift that is fitted to measured formation enthalpies.", "The density takes Tc's mass number as 98.", "A label such as O1 counts that element's sites, in the structure's order.", "The crystal's structure is within 0.1 Å of space group C2/m.", "The formation energy is relative to hcp Tl, Fe's fitted energy, hcp Tc and O₂'s fitted energy.", "Our list of phases has no other structure of this formula, so none was compared.", "Technetium has no stable isotope, so this crystal is radioactive.", "r²SCAN+U can choose the wrong magnetic order, or give one to a crystal that really has none.", "With a U, an order of the d orbitals can distort a crystal far more than it really does."], "caution": "Some of these results are doubtful; see the notes after them.", "values": {"formation_energy_eV_per_atom": -1.541, "energy_above_hull_meV_per_atom": 88, "band_gap_eV": 0.0, "states_at_fermi_level_per_eV_per_atom": 0.28, "unenhanced_sommerfeld_coefficient_mJ_per_K2_per_mol_of_atoms": 0.67, "density_g_per_cm3": 4.71, "volume_Å3_per_atom": 17.15, "magnetic_order": "ferromagnetic", "kind_of_order_is_decided_in_this_method": true, "net_moment_μB_per_formula_unit": 3.0, "formation_energy_with_spin_orbit_eV_per_atom": -1.524, "band_gap_with_spin_orbit_eV": 0.0, "states_at_fermi_level_with_spin_orbit_per_eV_per_atom": 0.28, "dimensions_of_bonding": 3, "is_polar": false, "nearest_neighbours_Å": {"Tc–O": 1.72, "Fe–O": 2.03, "Tl–O": 2.86}, "neighbours": {"Tl": "10 O (6 at 2.86 to 2.96 and 4 at 3.35 to 3.44 Å)", "Fe": "6 O (2 at 2.03, 2 at 2.06 and 2 at 2.11 Å) [FeO₆ octahedron]", "Tc": "4 O at 1.72 to 1.76 Å [TcO₄ tetrahedron]", "O1": "1 Tc at 1.73 Å and 1 Fe at 2.03 Å (Tc–O–Fe 150°)", "O2 and O3": "1 Tc at 1.75 to 1.76 Å, 1 Fe at 2.06 to 2.11 Å (Tc–O–Fe 137 to 139°) and 1 Tl at 2.86 to 2.88 Å", "O4": "1 Tc at 1.72 Å and 3 Tl (1 at 2.96, 1 at 3.35 and 1 at 3.44 Å)"}, "shortest_distances_of_other_pairs_Å": {"Fe–Tc": 3.57, "Tl–Tc": 3.8, "Tl–Fe": 3.95}, "lowest_mixture_of_other_formulas": [{"formula": "TlTcO4", "space_group": "P2_1/c", "share_of_atoms": 0.5, "formation_energy_eV_per_atom": -1.565, "structure_is_by_analogy": true}, {"formula": "FeTc2O8", "space_group": "C2/m", "share_of_atoms": 0.183, "formation_energy_eV_per_atom": -1.624, "structure_is_by_analogy": true}, {"formula": "Fe2O3", "space_group": "R-3c", "share_of_atoms": 0.167, "formation_energy_eV_per_atom": -1.703, "structure_is_from": "the Materials Project"}, {"formula": "TcO2", "space_group": "P2_1/c", "share_of_atoms": 0.15, "formation_energy_eV_per_atom": -1.766, "structure_is_from": "the Materials Project"}], "energy_above_that_mixture_meV_per_atom": 88}, "structure": {"cell": {"a": 5.347, "b": 5.372, "c": 7.892, "alpha": 85.57, "beta": 86, "gamma": 65.67}, "sites": [["Tl", "1a", 0, 0, 0], ["Fe", "1b", 0, 0, 0.5], ["Tc", "2i", 0.376, 0.3724, 0.287], ["O", "2i", 0.2276, 0.2197, 0.4398], ["O", "2i", 0.2312, 0.7257, 0.3137], ["O", "2i", 0.2669, 0.7682, 0.6843], ["O", "2i", 0.3214, 0.3055, 0.0868]], "relaxed_in": "r²SCAN+U (U = 2.5 eV on Fe)", "before_relaxation": {"source": "a calculated one from the Alexandria database", "space_group": "C2/m", "cell": {"a": 9.375, "b": 5.848, "c": 8.086, "beta": 92.75}, "sites": [["Tl", "2a", 0, 0, 0], ["Fe", "2c", 0, 0, 0.5], ["Tc", "4i", 0.3632, 0, 0.713], ["O", "4i", 0.2172, 0, 0.5689], ["O", "4i", 0.3054, 0, 0.9149], ["O", "8j", 0.0324, 0.2491, 0.3146]]}}, "notes_on_the_results": {"notes": ["The states at the Fermi level are averaged over about 0.1 eV. Its bands overlap so little that this average may be what gives it most of them, so they and the Sommerfeld coefficient are only rough.", "The crystal's relaxation began in space group C2/m with 12 atoms in the primitive cell, and didn't keep that symmetry.", "Through its 10 O, Tl shares edges with 6 Tl, 2 Fe and 4 Tc, and corners with 2 Tc. Through its 6 O, Fe shares edges with 2 Tl, and corners with 6 Tc. Through its 4 O, Tc shares edges with 2 Tl, and corners with 1 Tl and 3 Fe.", "Occupations of the d shells' natural orbitals, out of 1 for each spin, with U = 2.5 eV on Fe: Fe, majority 0.99 × 3, 0.97 × 2 and minority 0.85, 0.16, 0.10, 0.06, 0.04.", "The electrons with a U may settle in several states, and this is the lowest that a search found in this cell. The orbitals with a U have less symmetry than the starting structure, and the atoms were free to follow.", "It has no gap, as the valence and conduction bands overlap, by at least 0.15 eV.", "With spin–orbit coupling it has no gap, as the valence and conduction bands, of both spins together, overlap by at least 0.15 eV. Without it there is none, as they overlap by at least 0.15 eV. The two overlaps come from different k-points, so a change in them needn't all be the coupling's.", "The crystal comes out as a metal with its U, which suits insulators: a U favours moments, and an order of charges or orbitals that would open a gap can be missed."]}, "run_times": {"relaxation_and_ground_state": ["The learned potential PET-OMat, first guess at the structure, which DFT may not use (12 atoms): 14 s on 4 vCPUs (AMD EPYC).", "Our DFT code, r²SCAN+U single point (12 atoms, 48 k-points, spin-polarised): 71 s on 4 vCPUs (Intel Xeon).", "Our DFT code, r²SCAN+U search for the lowest filling of the orbitals, 3 runs (12 atoms, spin-polarised, light settings): from 25 s (12 k-points) to 4.8 min (16 k-points) on 4 vCPUs (Intel Xeon), summing to 7.5 min.", "Our DFT code, r²SCAN+U single point, 6 runs (12 atoms, spin-polarised): from 20 s (32 k-points, light settings) to 48 s (60 k-points) on 4 vCPUs (Intel Xeon), summing to 3.7 min.", "Our DFT code, r²SCAN+U single point, 25 runs (light settings): from 13 s (12 atoms, 144 k-points, spin-polarised) to 91 s (48 atoms, 48 k-points, spin-polarised) on 16 vCPUs, summing to 14 min.", "Our DFT code, r²SCAN+U relaxation, 7 runs (spin-polarised): from 54 s (12 atoms, 196 k-points, 5 steps) to 16 min (48 atoms, 144 k-points, 11 steps) on 16 vCPUs, summing to 30 min.", "Our DFT code, r²SCAN+U single point with band energies, 4 runs (12 atoms, 576 k-points, spin-polarised): from 54 s (bands at 7 k-points) to 2.3 min (bands at 538 k-points) on 16 vCPUs (Intel Xeon), summing to 5.3 min.", "Our DFT code, r²SCAN+U single point with density of states (12 atoms, 96 k-points, 768-point k-mesh for the density of states, spin-polarised): 25 s on 16 vCPUs (Intel Xeon).", "Our DFT code, r²SCAN+U+SOC single point with density of states (12 atoms, 96 k-points, 768-point k-mesh for the density of states): 4.3 min on 16 vCPUs (Intel Xeon).", "Our DFT code, r²SCAN+U+SOC single point with band energies (12 atoms, 96 k-points, bands at 19 k-points): 69 s on 16 vCPUs (Intel Xeon).", "Together these used 16 vCPU-hours."]}}